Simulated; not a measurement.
{"formula": "Tl3Bi3NpS8", "space_group": "R-3m", "property": "relaxed structure and formation energy", "method": {"name": "r²SCAN+rVV10", "program": "dft", "known_error": "On compounds of Pa to Cm in our tests, with or without rVV10, it missed over 50 measured formation enthalpies by 0.07 to 0.08 eV per atom and 147 volumes by 2.2% on average."}, "notes": ["A learned potential took the relaxation's first steps, and DFT finished it. No distortion of lower symmetry was looked for, except any that an order of spins or orbitals brings, so the crystal may be unstable against one.", "The values with spin–orbit coupling rest on a further run, with no atom moved and the spins started along c. All the others leave it out. With Pa to Cm we haven't tested the coupling's effect on the formation energy against measurement, and it can differ much between functionals and between programs.", "The hull is built from a list of measured and predicted phases of these elements, in the same method. Most of those were relaxed by a learned potential and then loosely by DFT, which in a few left the potential's cell as it was.", "In our tests the cohesive energies of Th to Cm missed by up to 1 eV per atom.", "Without spin–orbit coupling, which lowers free atoms of Tl, Pb, Bi and Po, the cohesive energy is too high.", "A label such as S1 counts that element's sites, in the structure's order.", "Our list of phases has no other structure of this formula, so none was compared.", "A partly filled 5f shell has several states in r²SCAN, and a calculation can end in one that is up to 0.1 eV per atom above the lowest, with another gap and another ranking of the magnetic orders.", "The moments on neptunium are the spins alone, without the orbital moment, which opposes the spin and is usually as large or larger. The real moments on neptunium, and their order, may be quite different, or they may vanish.", "Neptunium has no stable isotope, so this crystal is radioactive.", "Its band edges weren't searched for again with spin–orbit coupling, so its gap with that may be too wide. Its two gaps alone don't show whether spin–orbit coupling has inverted the bands.", "With spin–orbit coupling a gap in r²SCAN+rVV10 is usually too narrow, unless the bands are inverted, so it needn't be nearer the real one than the gap without.", "r²SCAN+rVV10 can choose the wrong magnetic order, or give one to a crystal that really has none."], "caution": "Some of these results are doubtful; see the notes after them.", "values": {"formation_energy_eV_per_atom": -0.762, "energy_above_hull_meV_per_atom": 10, "cohesive_energy_eV_per_atom": 3.71, "band_gap_eV": 0.89, "gap_is_direct": true, "least_direct_gap_eV": 0.89, "density_g_per_cm3": 6.8, "volume_Å3_per_atom": 28.23, "magnetic_order": "antiferromagnetic", "kind_of_order_is_decided_in_this_method": false, "net_moment_μB_per_formula_unit": 0.0, "formation_energy_with_spin_orbit_eV_per_atom": -0.676, "band_gap_with_spin_orbit_eV": 0.56, "dimensions_of_bonding": 3, "is_polar": false, "nearest_neighbours_Å": {"Np–S": 2.71, "Bi–S": 2.82, "Tl–S": 3.17}, "neighbours": {"Tl": "6 S (2 at 3.17 and 4 at 3.18 Å) [TlS₆ octahedron, angles 76 to 104°]", "Bi": "6 S (2 at 2.82 and 4 at 2.83 Å) [BiS₆ octahedron, angles 84 to 96°]", "Np": "6 S at 2.71 Å [NpS₆ octahedron]", "S1": "3 Bi at 2.82 Å and 3 Tl at 3.17 Å", "S2": "1 Np at 2.71 Å, 2 Bi at 2.83 Å and 2 Tl at 3.18 Å"}, "lowest_mixture_of_other_formulas": [{"formula": "TlBiS2", "space_group": "R-3m", "share_of_atoms": 0.8, "formation_energy_eV_per_atom": -0.502, "structure_is_from": "the Materials Project"}, {"formula": "Np3S5", "space_group": "Pnma", "share_of_atoms": 0.133, "formation_energy_eV_per_atom": -2.07, "structure_is_from": "the Materials Project"}, {"formula": "NpS3", "space_group": "P2_1/m", "share_of_atoms": 0.067, "formation_energy_eV_per_atom": -1.421, "structure_is_by_analogy": true}], "energy_above_that_mixture_meV_per_atom": 10}, "structure": {"cell": {"a": 8.119, "c": 22.254}, "sites": [["Tl", "9d", 0.5, 0, 0.5], ["Bi", "9e", 0.5, 0, 0], ["Np", "3a", 0, 0, 0], ["S", "6c", 0, 0, 0.2625], ["S", "18h", 0.1601, 0.8399, 0.0679]], "relaxed_in": "r²SCAN+rVV10", "before_relaxation": {"source": "a calculated one from the Alexandria database", "space_group": "R-3m", "cell": {"a": 8.204, "c": 22.608}, "sites": [["Tl", "9d", 0.5, 0, 0.5], ["Bi", "9e", 0.5, 0, 0], ["Np", "3a", 0, 0, 0], ["S", "6c", 0, 0, 0.2633], ["S", "18h", 0.1588, 0.8412, 0.0664]]}}, "notes_on_the_results": {"notes": ["Its opposed spins lie so far apart that its lead over parallel ones probably comes from another filling of the orbitals, and not from their coupling, so the kind of order isn't decided.", "Through its 6 S, Tl shares edges with 4 Tl, 4 Bi and 2 Np, and corners with 6 Bi. Through its 6 S, Bi shares edges with 4 Tl, 4 Bi and 2 Np, and corners with 6 Tl. Through its 6 S, Np shares edges with 6 Tl and 6 Bi.", "The formation energy is relative to hcp Tl, rhombohedral Bi, α-Np and orthorhombic S₈.", "Its gap is called direct or indirect in the zone of the magnetic cell, which is twice as large as the crystal's primitive cell and folds its bands. r²SCAN puts the filled 5f levels of neptunium too high and the empty ones too low, so the real gap may be much wider than r²SCAN's.", "Its orders lie further apart than couplings of spins could put them, mostly by their fillings of the 5f orbitals, so the order is in doubt."]}, "run_times": {"relaxation_and_ground_state": ["The learned potential PET-OMat, first guess at the structure, which DFT may not use (15 atoms): 10 s on 4 vCPUs (AMD EPYC).", "r²SCAN+rVV10 single point, 4 runs (15 atoms): from 39 s (3×3×3 k-mesh, light settings) to 74 s (50 k-points, spin-polarised, light settings) on 4 vCPUs, summing to 3.9 min.", "r²SCAN+rVV10 single point, 5 runs (spin-polarised): from 28 s (15 atoms, 4×4×4 k-mesh, light settings) to 86 s (30 atoms, 32 k-points, light settings) on 16 vCPUs, summing to 4.3 min.", "r²SCAN+rVV10 relaxation, 4 runs (spin-polarised): from 1.9 min (15 atoms, 4×4×4 k-mesh, 7 steps) to 2.9 min (15 atoms, 98 k-points, 4 steps) on 16 vCPUs, summing to 9.8 min.", "r²SCAN+rVV10 single point with band energies, 3 runs (30 atoms, spin-polarised): from 44 s (25 k-points, bands at 5 k-points) to 73 s (50 k-points, bands at 39 k-points) on 16 vCPUs (AMD EPYC), summing to 2.7 min.", "r²SCAN+rVV10+SOC single point with band energies (30 atoms, 25 k-points, bands at 5 k-points): 7.5 min on 16 vCPUs (AMD EPYC).", "Together these used 6.8 vCPU-hours."]}}